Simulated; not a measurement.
{"formula": "Fr2BiCuBr6", "space_group": "Fm-3m", "property": "spin–orbit splittings at the band edges", "method": {"name": "r²SCAN with spin–orbit coupling", "program": "dft", "known_error": "In our tests on 11 semiconductors with no atom heavier than tellurium, r²SCAN's split-off energies were typically 5% under the measured ones (in Carrier and Wei, arXiv:cond-mat/0403409), while its gaps are usually too narrow, and its spin splittings have had only one test against measurement (Sakano et al., arXiv:1205.3005)."}, "notes": ["The bands, and so the gap, were made self-consistent with spin–orbit coupling, with no atom moved.", "The crystal has an inversion, which with time reversal keeps every level twofold, so no band's spins are split.", "The remaining notes are on the crystal's structure and ground state.", "Nearly all the compounds of Fr from which the hull is built are copies of like elements' compounds, so a missing competing phase is likelier than usual.", "r²SCAN binds monovalent Cu in halides too weakly against divalent Cu and the metal, by 0.3 to 0.5 eV for each Cu atom in our tests against measurement. So it makes the real CuCl, CuBr and CuI unstable, and halides with less Cu too stable.", "r²SCAN+rVV10 puts Cu's and Ag's filled d levels too high, so such a compound's gap is typically 1 to 2 eV too narrow, and can close.", "With spin–orbit coupling a gap in r²SCAN+rVV10 is usually too narrow, so it needn't be nearer the real one than the gap without."], "values": {"r²SCAN_gap_without_the_coupling_eV": 0.86, "r²SCAN_gap_with_the_coupling_eV": 0.72, "valence_top_at": "X", "conduction_bottom_at": "L", "valence_spin_splitting_meV": 0, "valence_spin_splitting_coefficient_α_eV_Å": 0, "conduction_spin_splitting_meV": 0, "conduction_spin_splitting_coefficient_α_eV_Å": 0}, "structure": {"cell": {"a": 10.997}, "sites": [["Fr", "8c", 0.25, 0.25, 0.25], ["Bi", "4a", 0, 0, 0], ["Cu", "4b", 0.5, 0.5, 0.5], ["Br", "24e", 0.2607, 0, 0]], "relaxed_in": "r²SCAN+rVV10", "starting_structure": "a guess, made by putting other elements into another crystal's structure, with its cell estimated from like compounds, by learned potentials and a fit to DFT's volumes"}, "ground_state": {"method": "r²SCAN+rVV10", "program": "dft", "energy_above_hull_meV_per_atom": 13, "magnetic_order": "none"}, "notes_on_the_results": {"notes": ["Without the coupling, the conduction edge at L has three levels within 2.36 eV. With it, the second pair of levels there lies 2.20 eV higher than the first, and the third 3.08 eV higher. The closest fit to one threefold level has a split-off energy of 1.49 eV. That doesn't count as a value, since levels so far apart may be unrelated, and fit by chance.", "Without the coupling, the valence edge isn't a threefold level that lies clear of the other bands, so it gets no split-off energy."]}, "run_times": {"this_property": ["r²SCAN single point, 2 runs (10 atoms): 14 s (3×3×3 k-mesh) and 14 s (5×5×5 k-mesh) on 4 vCPUs (Intel Xeon).", "r²SCAN single point with band energies, 2 runs (10 atoms, 3×3×3 k-mesh): 11 s (bands at 6 k-points) and 22 s (bands at 22 k-points) on 4 vCPUs (Intel Xeon).", "r²SCAN+SOC single point with band energies (10 atoms, 3×3×3 k-mesh, with a search for the band edges over many further k-points): 37 s on 16 vCPUs (AMD EPYC).", "Together these used 14 vCPU-minutes."]}}